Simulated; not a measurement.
{"formula": "SrMn2Si2", "space_group": "I4/mmm", "property": "magnetic ground state among collinear orders", "method": {"name": "r²SCAN", "program": "dft", "known_error": "On metals of V to Ni other than oxides and halides in our tests, it told rightly whether a magnet has a net moment or is an antiferromagnet in 82 of 96, made strong magnets' net moments 14% too large on average, and gave moments to 13 of 22 that have no magnetic order. Its competing phases and elements may have used any of our builds. Put on one zero, their energies agreed within 0.13 meV per atom in nine of ten, but about one magnetic run in fifty ended in another state."}, "notes": ["The moments are spins alone, and a site's is that within a sphere whose radius is about 0.4 of its atom's shortest bond.", "Plain r²SCAN's moments in the antiferromagnetic metals that we tested were about right where the measured ones are large, but 1 to 2 μB too high where those are about 2 μB or less. Plain r²SCAN also gives moments, small or large, to many metals that have no magnetic order.", "r²SCAN's large moments on Mn made several metals' volumes over 5% too large in our tests."], "caution": "Some of these results are doubtful; see the notes after them.", "structure": {"cell": {"a": 4.253, "c": 10.524}, "sites": [["Sr", "2a", 0, 0, 0], ["Mn", "4d", 0, 0.5, 0.25], ["Si", "4e", 0, 0, 0.3805]], "relaxed_in": "r²SCAN", "starting_structure": "a calculated one from the Open Quantum Materials Database"}, "values": {"magnetic_order": "antiferromagnetic", "kind_of_order_is_decided_in_this_method": true, "net_moment_μB_per_formula_unit": 0.0, "site_moments_μB": {"Mn": [3.66, -3.66]}, "list_of_orders": [{"order": "the ground state's order (spins opposed in all of the Mn–Mn pairs at 3.02 Å and all at 5.36 Å)", "energy_meV_per_magnetic_atom": -190}, {"order": "spins opposed in all of the Mn–Mn pairs at 3.02 Å and none at 5.36 Å", "energy_meV_per_magnetic_atom": -111}, {"order": "spins opposed in half of the Mn–Mn pairs at 3.02 Å and half at 5.36 Å", "energy_meV_per_magnetic_atom": -45}, {"order": "spins opposed in half of the Mn–Mn pairs at 3.02 Å and all at 5.36 Å", "energy_meV_per_magnetic_atom": -33}, {"order": "parallel spins", "energy_meV_per_magnetic_atom": 0}]}, "ground_state": {"method": "r²SCAN", "program": "dft", "energy_above_hull_meV_per_atom": 0}, "notes_on_the_results": {"notes": ["By their coarse meshes of k-points, the list's energies can be several meV off.", "Spins are opposed in all of the Mn–Mn pairs at 3.01 Å and in none at 4.25 Å. The spins form alternating (101) layers, 2.0 Å apart.", "This is the lowest state found from eight collinear starts. The list's distances and energies, per Mn, are from rougher runs with fewer k-points, on the structure relaxed from parallel spins. With the two compared states relaxed and with the full k-points, this state lies 200 meV per Mn below parallel spins. The list leaves out further states, from −38 up."]}}